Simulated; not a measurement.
{"formula": "BaPd2Ga2", "space_group": "I4/mmm", "property": "Bader charges", "method": {"name": "r²SCAN, with Bader's analysis of the density", "program": "our DFT code", "known_error": "In our tests on over 100 crystals, our DFT code's and VASP's mean charges of an element differed by 0.01 e in the median, and by about 0.3 e at most, in perchlorates, where our DFT code's match a calculation with all the electrons."}, "notes": ["A Bader charge is not an oxidation state: in a salt it's usually smaller, and in an alloy it also counts how the atoms share the space.", "Our own script averages the atoms' charges, and gives any maximum of the density on a bond between two like atoms of a non-metal or metalloid to those atoms.", "Electrons between the atoms, as in an electride, count as an atom's unless the density has a maximum there."], "structure": {"cell": {"a": 4.425, "c": 11.067}, "sites": [["Ba", "2a", 0, 0, 0], ["Pd", "4e", 0, 0, 0.3664], ["Ga", "4d", 0, 0.5, 0.25]], "relaxed_in": "r²SCAN", "starting_structure": "a calculated one from the Alexandria database"}, "values": {"mean_charges_e": {"Ba": 1.27, "Pd": -0.91, "Ga": 0.28}, "mean_basin_volumes_Å3": {"Ba": 25.6, "Pd": 24.2, "Ga": 17.1}}, "ground_state": {"method": "r²SCAN", "program": "our DFT code", "energy_above_hull_meV_per_atom": 96, "magnetic_order": "none"}, "notes_on_the_results": {"notes": ["The remaining notes are on the crystal's structure and ground state.", "The crystal lies 96 meV per atom above another structure of this formula, one built by analogy with a form of BaPt₂Ga₂, in space group P2_1/c."]}, "run_times": {"this_property": ["Our DFT code, r²SCAN single point with Bader charges (5 atoms, 864 k-points): 22 s on 4 vCPUs (Intel Xeon)."]}}